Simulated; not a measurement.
{"formula": "Zn5In2Te8", "space_group": "I-4m2", "property": "relaxed structure and formation energy", "method": {"name": "r²SCAN+rVV10", "program": "dft", "known_error": "On compounds with a large volume per atom in our tests, it missed measured formation enthalpies by 0.06 eV per atom and volumes by 1.7% on average. Its competing phases and elements may have used any of our builds. Put on one zero, their energies agreed within 0.13 meV per atom in nine of ten, but about one magnetic run in fifty ended in another state."}, "notes": ["A learned potential took the relaxation's first steps, and DFT finished it. No distortion of lower symmetry was looked for, except any that an order of spins or orbitals brings, so the crystal may be unstable against one.", "The values with spin–orbit coupling rest on a further run, with no atom moved. All the others leave it out.", "The hull is built from a list of measured and predicted phases of these elements, in the same method. Most of those were relaxed by a learned potential and then loosely by DFT, which in a few left the potential's cell as it was.", "A label such as Zn1 counts that element's sites, in the structure's order.", "The formation energy is relative to hcp Zn, fcc In and trigonal Te.", "Our list of phases has no other structure of this formula, so none was compared.", "Without spin–orbit coupling, a narrow gap in r²SCAN+rVV10 of a compound of Sb, Te, Hg or Tl can be too wide as well as too narrow.", "With spin–orbit coupling a gap in r²SCAN+rVV10 is usually too narrow, so it needn't be nearer the real one than the gap without."], "structure": {"cell": {"a": 8.651, "c": 12.271}, "sites": [["Zn", "2a", 0, 0, 0], ["Zn", "8h", 0.2364, 0.7364, 0.25], ["In", "4f", 0, 0.5, 0.0122], ["Te", "8i", 0.2212, 0, 0.6216], ["Te", "8i", 0.243, 0, 0.1309]], "relaxed_in": "r²SCAN+rVV10", "before_relaxation": {"source": "a calculated one, made by putting other elements into a structure from the Materials Project or the Crystallography Open Database and relaxing it with the learned potential PET-OMat", "space_group": "I-4m2", "cell": {"a": 8.843, "c": 12.376}, "sites": [["Zn", "2a", 0, 0, 0], ["Zn", "8h", 0.2366, 0.7366, 0.25], ["In", "4f", 0, 0.5, 0.012], ["Te", "8i", 0.2231, 0, 0.6221], ["Te", "8i", 0.2431, 0, 0.1306]]}}, "values": {"formation_energy_eV_per_atom": -0.495, "energy_above_hull_meV_per_atom": 10, "cohesive_energy_eV_per_atom": 2.74, "band_gap_eV": 1.11, "gap_is_direct": true, "least_direct_gap_eV": 1.11, "density_g_per_cm3": 5.7, "volume_Å3_per_atom": 30.61, "magnetic_order": "none", "formation_energy_with_spin_orbit_eV_per_atom": -0.487, "band_gap_with_spin_orbit_eV": 0.89, "least_direct_gap_with_spin_orbit_eV": 0.89, "dimensions_of_bonding": 3, "is_polar": false, "nearest_neighbours_Å": {"Zn–Te": 2.61, "In–Te": 2.76}, "neighbours": {"Zn1": "4 Te at 2.65 Å [ZnTe₄ tetrahedron, angles 105 to 112°]", "Zn2": "4 Te (2 at 2.61 and 2 at 2.71 Å) [ZnTe₄ tetrahedron, angles 103 to 126°]", "In": "4 Te (2 at 2.76 and 2 at 2.83 Å) [InTe₄ tetrahedron, angles 103 to 122°]", "Te1": "2 Zn at 2.61 Å and 1 In at 2.76 Å", "Te2": "3 Zn (1 at 2.65 and 2 at 2.71 Å) and 1 In at 2.83 Å"}, "lowest_mixture_of_other_formulas": [{"formula": "ZnTe", "space_group": "F-43m", "share_of_atoms": 0.533, "formation_energy_eV_per_atom": -0.534, "structure_is_from": "the Materials Project"}, {"formula": "ZnIn2Te4", "space_group": "I-4", "share_of_atoms": 0.467, "formation_energy_eV_per_atom": -0.473, "structure_is_from": "the Materials Project"}], "energy_above_that_mixture_meV_per_atom": 10}, "notes_on_the_results": {"notes": ["Through its 4 Te, Zn1 shares corners with 8 Zn (Zn–Te–Zn 108°) and 4 In. Through its 4 Te, Zn2 shares corners with 6 Zn (Zn–Te–Zn 103 to 115°) and 4 In. Through its 4 Te, In shares corners with 10 Zn.", "No moments survive from a start with parallel spins.", "The band gap is direct, at Γ."]}, "run_times": {"relaxation_and_ground_state": ["The learned potential PET-MAD, first guess at the structure, which DFT may not use (15 atoms): 14 s on 4 vCPUs (AMD EPYC).", "r²SCAN+rVV10 single point, 3 runs (15 atoms): from 14 s (16 k-points) to 34 s (5×5×5 k-mesh) on 4 vCPUs, summing to 64 s.", "r²SCAN+rVV10 relaxation (15 atoms, 3×3×3 k-mesh, 6 steps): 23 s on 4 vCPUs (Intel Xeon 6975P-C).", "r²SCAN+rVV10 single point with band energies, 2 runs (15 atoms, 3×3×3 k-mesh): 24 s (bands at 3 k-points) and 48 s (bands at 37 k-points) on 4 vCPUs (Intel Xeon).", "r²SCAN+rVV10+SOC single point with band energies (15 atoms, 16 k-points, bands at 9 k-points): 61 s on 4 vCPUs (AMD EPYC).", "r²SCAN+rVV10+SOC single point with band energies (15 atoms, 16 k-points, with a search for the band edges over many further k-points): 4 s on one H100 GPU.", "Together these used 16 vCPU-minutes and 4 s of an H100."]}}